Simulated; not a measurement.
{"formula": "Sr2TiNbO6", "space_group": "C2/m", "property": "band gap", "method": {"name": "HSE06, without phonons or spin–orbit coupling", "program": "dft", "known_error": "In our tests HSE06 left no gap in two magnets that are measured to have one of about 1 eV or more."}, "notes": ["Those differ slightly, which adds to the error of any difference between the runs, and can by itself fail a check.", "The calculation keeps the crystal's symmetry, so it could miss a gap that needs orbitals or charges to order, or atoms to pair.", "Spin–orbit coupling, which is left out, can open a gap in a partly filled 4d or 5d shell.", "An atomic sphere holds only a third to three quarters of a 4d or 5d ion's spin.", "The remaining notes are on the crystal's structure and ground state.", "r²SCAN+U can choose the wrong magnetic order, or give one to a crystal that really has none."], "caution": "Some of these results are doubtful; see the notes after them.", "structure": {"cell": {"a": 9.722, "b": 5.615, "c": 5.631, "beta": 125.38}, "sites": [["Sr", "4i", 0.2501, 0, 0.7513], ["Ti", "2a", 0, 0, 0], ["Nb", "2d", 0, 0.5, 0.5], ["O", "4i", 0.2485, 0, 0.2842], ["O", "8j", 0.0182, 0.2485, 0.7698]], "relaxed_in": "r²SCAN+U (U = 1.4 eV on Ti)", "starting_structure": "a calculated one from the Alexandria database"}, "values": {"band_gap_eV": 0.0, "sizes_of_the_largest_moments_within_atomic_spheres_μB": {"Ti": 0.31, "Nb": 0.22}}, "ground_state": {"method": "r²SCAN+U", "program": "dft", "energy_above_hull_meV_per_atom": 0, "band_gap_eV": 0.0, "magnetic_order": "ferromagnetic", "kind_of_order_is_decided_in_this_method": false}, "notes_on_the_results": {"notes": ["It isn't counted as a half-metal in HSE06: the minority spin has a gap of 4.14 eV, but the Fermi level lies at or beyond its upper edge.", "HSE06's run for the gap ends with other moments than the ground state's: the net moment per formula unit goes from 0.47 to 0.88 μB.", "The remaining notes are on the crystal's structure and ground state.", "The magnetic order is undecided, since the lowest states are too close to rank with confidence.", "The crystal comes out as a metal with its U, which suits insulators: a U favours moments, and an order of charges or orbitals that would open a gap can be missed."]}, "run_times": {"this_property": ["HSE06 single point with band energies, 2 runs (10 atoms, 5×5×5 k-mesh, bands at 7 k-points, spin-polarised): 6.9 to 16 min each on 16 vCPUs (AMD EPYC).", "PBEsol+U single point, 4 runs (10 atoms, 3×3×3 k-mesh, spin-polarised): 8 to 14 s each on 4 vCPUs (AMD EPYC), summing to 40 s.", "PBEsol+U search for the lowest filling of the orbitals (10 atoms, 3×3×3 k-mesh, spin-polarised, light settings): 1.9 min on 4 vCPUs (AMD EPYC).", "PBEsol+U single point (10 atoms, 3×3×3 k-mesh, spin-polarised): 90 s on 4 vCPUs (AMD EPYC).", "Together these used 6.3 vCPU-hours."]}}